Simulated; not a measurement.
{"step": "cyclo[C(CHCH2)CHCHCHCH]* → cyclo[C(CHCH)CHCHCHCH]* + H*", "face": "Ni₂Al₃(10-11)", "about": "Part of a network of reactions for the thermal atomic layer deposition of Ni2Al3 on itself. The slab was cut from the crystal at rev-vdW-DF2's lattice (a = 4.023, c = 4.895 Å), and is 8.5 Å thick, with its lowest 56% of atoms held and Al outermost. In rev-vdW-DF2 it had the lowest surface energy of 27 endings of 9 low-index faces that aren't polar, each in its smallest cell, at chemical potentials midway between those of the film's equilibria with its two neighbouring solids. In rev-vdW-DF2's tests of this slab with Cl, CO and an adatom, a finer k-mesh than the energies' moved an energy of adsorption by up to 0.01 eV (0.9%), a wider cell (where the site was the same) by 0.01 eV (0.9%), and more held layers by 0.04 eV (2.9%), where the percentages are of those energies' mean size.", "method": "Plane-wave PAW DFT in our DFT code. rev-vdW-DF2 made the structures and vibrations, from starts that learned potentials proposed, and r²SCAN+rVV10, optB88-vdW and RPBE are single points on those structures. optB88-vdW is close kin to rev-vdW-DF2, so their agreement shows little, and RPBE has no dispersion, so it binds large fragments too weakly. A star marks what is adsorbed. Each fragment is alone in its cell on a clean face, where a film that grows is crowded and rough. Energies are electronic, with no zero-point energy unless they say so. The slab is Al60Ni30, with its lowest 50 atoms held, in a cell of 1.21 nm² by 25 Å, with a dipole correction. Its k-mesh is 2×2 shifted for structures and 3×3 for energies, which are extrapolated from a Gaussian smearing of 0.2 eV. Each energy had a search for lower electronic states. rev-vdW-DF2's also tested for a magnet, and the other methods have spin only where it found one. Wavenumbers are with the slab held still, so by the reduced mass the stretch of a bond to one of its atoms is too low, by up to about half where that atom is much the lighter. Reactants and products are each at their lowest found, and apart, from runs that aren't among those timed here. Atoms count as bonded within 1.22 times the sum of their covalent radii plus 0.1 Å, and hollows of different stacking aren't told apart.", "search": "The learned potential PET-MAD began 18 scans and 40 guesses with the bonds half made, and refined the lowest, which it also tried at 24 other places. Another learned potential climbed from 32 copies of the lowest tops. DFT tried 4 of the lowest paths, and a lower one may exist. Moves between sites and conformers are taken to be faster than the step. One calculator jumped between all these structures, which is the likely cause of any warning on its trajectory's energy.", "known_errors": ["Against 15 barriers of small molecules on Ru, Rh, Ir and NiAl, derived from measurements (three are those of functionals that match molecular beams, one of them RPBE), the mean absolute error was 0.41 eV (46% of the mean size) in rev-vdW-DF2, 0.50 (55%) in r²SCAN+rVV10, 0.35 (39%) in optB88-vdW and 0.16 (18%) in RPBE. On average rev-vdW-DF2 put the 7 from the gas 0.56 eV (77%) too low, the 5 splittings on the surface 0.29 eV (31%) too low and the 3 recombinations 0.28 eV (22%) too high. In rev-vdW-DF2, 29 differences between them of over 0.2 eV (0.87 on average) were 58% off, and 86% had the right sign. So rev-vdW-DF2 missed our pass mark (0.2 eV and 25%, with differences under 50% off and 85% right in sign). RPBE met it. Trends between faces are barely tested. No measured case had a halogen, a precursor or a large ligand, or was on Mo or a silicide.", "A random 162 steps were searched again on PET-MAD alone, about three times as hard and from another seed. In rev-vdW-DF2 its top was over 0.1 eV lower (about 14% of a typical barrier) in 24, and that much higher in 11. Only 10 of the lower ones were converged saddles that lead to the products, and those were at most 0.5 eV lower.", "As a test of the program alone, VASP made r²SCAN+rVV10 single points on the same structures for 1099 steps of smaller fragments without spin. Its barriers differed from our DFT code's by a mean 0.004 eV (0.6% of their mean size), and by at most 0.03."], "outcome": "The top is a saddle that was converged on DFT's forces, with a negative curvature along its mode. DFT relaxations from its two sides gave the structures before and after it. Those could stop at 0.05 eV/Å, so either may be a shelf and no true minimum.", "top_above_the_reactants_eV": {"rev-vdW-DF2": 1.8, "r²SCAN+rVV10": 1.85, "optB88-vdW": 1.82, "RPBE": 1.87, "range": "0.07 eV, 4% of their mean size (0.05 eV without RPBE)"}, "reaction_energy_eV": {"rev-vdW-DF2": 0.35, "r²SCAN+rVV10": 0.3, "optB88-vdW": 0.3, "RPBE": 0.44, "range": "0.14 eV, 40% of their mean size (0.05 eV without RPBE)", "signs": "agree"}, "rates": {"about": "By transition-state theory, at kT/h over the highest in free energy of the top and the two sides, with no tunnelling, diffusion or count of equivalent paths. Where two fragments meet, a constant is per site, and is to be multiplied by both coverages. The adsorbate's atoms vibrate harmonically on a rigid slab, with imaginary modes and those under 50 cm⁻¹ raised to that, which understates the entropy of what is loosely bound.", "°C": [200, 300, 400], "forward": {"rev-vdW-DF2_zero_point_change_to_the_top_eV": -0.2, "rev-vdW-DF2_prefactor_over_the_top_at_300_°C_per_s": "1.3e+13", "log10_rate_constant_per_s": {"rev-vdW-DF2": [-4.0, -1.0, 1.2], "r²SCAN+rVV10": [-4.6, -1.4, 0.8], "optB88-vdW": [-4.3, -1.2, 1.0], "RPBE": [-4.8, -1.6, 0.6], "range": [0.8, 0.6, 0.6], "range_without_RPBE": [0.6, 0.4, 0.4]}}, "backward": {"rev-vdW-DF2_zero_point_change_to_the_top_eV": -0.04, "rev-vdW-DF2_prefactor_over_the_top_at_300_°C_per_s": "1.2e+13", "log10_rate_constant_per_s": {"rev-vdW-DF2": [-2.0, 0.7, 2.6], "r²SCAN+rVV10": [-3.1, -0.3, 1.8], "optB88-vdW": [-2.8, 0.0, 2.0], "RPBE": [-1.9, 0.8, 2.7], "range": [1.2, 1.1, 0.9], "range_without_RPBE": [1.1, 1.0, 0.8]}}}, "in_rev-vdW-DF2": {"apart": {"cyclo[C(CHCH2)CHCHCHCH]*": "C to 1 Al (×5)", "cyclo[C(CHCH)CHCHCHCH]*": "C to 2 Al; C to 1 Al (×3)", "H*": "H to 1 Al"}, "along_the_path": {"before": {"eV_against_the_top_on_the_structures_mesh": -1.44, "parting_C1–H3_Å": 1.1, "bonded": "C to 1 Al (×4)"}, "top": {"eV_against_the_top_on_the_structures_mesh": 0.0, "parting_C1–H3_Å": 1.66, "bonded": "C to 2 Al; H to 2 Al; C to 1 Al (×3)"}, "after": {"eV_against_the_top_on_the_structures_mesh": -0.62, "parting_C1–H3_Å": 2.62, "bonded": "C to 2 Al; H to 2 Al; C to 1 Al (×4)"}}, "at_the_top": {"bonds_to_the_slab_Å": {"C1–Al(s)": [2.01, 2.37], "H3–Al(s)": [1.9, 2.0], "C4–Al(s)": [2.17], "C7–Al(s)": [2.31], "C13–Al(s)": [2.19]}, "own_bonds_Å": {"C1–C4": 1.45, "C4–C6": 1.46, "C6–C7": 1.43, "C7–C9": 1.45, "C9–C11": 1.38, "C6–C13": 1.46, "C11–C13": 1.46}, "bader_charge_e": -2.64, "bader_charges_e": {"C1": -0.78, "C4": -0.41, "C6": -0.08, "C7": -0.34, "C9": -0.07, "C11": -0.08, "C13": -0.44}, "work_function_eV": {"clean": 3.87, "with_it": 3.73}, "largest_move_of_a_slab_atom_Å": 0.27, "wavenumbers_cm-1": "824i 89 103 165 186 235 277 296 395 449 463 505 575 602 618 722 737 746 778 803 817 862 902 989 1004 1027 1072 1090 1153 1181 1188 1286 1305 1353 1404 1459 2940 2970 3064 3085 3094 3119", "structure_Å": "C1 0.00 0.00 1.70; H2 0.79 0.41 2.34; H3 1.31 -0.37 0.75; C4 -0.61 -1.24 2.14; H5 -0.09 -1.85 2.89; C6 -2.07 -1.35 2.23; C7 -2.82 -2.55 2.40; H8 -2.37 -3.52 2.61; C9 -4.17 -2.18 2.75; H10 -4.96 -2.89 3.00; C11 -4.29 -0.81 2.68; H12 -5.19 -0.23 2.88; C13 -3.02 -0.24 2.26; H14 -2.69 0.75 2.58; Al(s) -0.69 0.95 0.06; Al(s) 0.05 -1.80 0.16; Al(s) 2.84 -1.17 -0.04; Al(s) -2.76 -2.68 0.09; Al(s) -3.29 0.21 0.13"}}, "run_times": ["a search for a fragment's poses with the learned potential PET-MAD (104 atoms): 930 s on 16 vCPUs (AMD EPYC).", "a search for a step's saddles with the learned potential PET-MAD (104 atoms): 1,181 s on 16 vCPUs (AMD EPYC).", "rev-vdW-DF2 search for a saddle and its ends in our DFT code, with the learned potential PET-MAD choosing the steps, 2 runs (104 atoms): 515 to 1,444 s each on 16 vCPUs (Intel Xeon).", "rev-vdW-DF2 relaxation of a slab in our DFT code (90 atoms): 31 s on 16 vCPUs (AMD EPYC).", "rev-vdW-DF2 single point on a slab in our DFT code, with a search for lower electronic states, 3 runs (90 to 104 atoms): 43 to 650 s each on 16 vCPUs (Intel Xeon).", "r²SCAN+rVV10 single point on a slab in our DFT code, with a search for lower electronic states, 2 runs (90 to 104 atoms): 135 to 199 s each on 16 vCPUs (AMD EPYC).", "optB88-vdW single point on a slab in our DFT code, with a search for lower electronic states, 2 runs (90 to 104 atoms): 32 to 57 s each on 16 vCPUs (AMD EPYC).", "RPBE single point on a slab in our DFT code, with a search for lower electronic states, 2 runs (90 to 104 atoms): 42 to 43 s each on 16 vCPUs (AMD EPYC).", "searches for saddles and their ends with a learned potential, and not DFT (104 atoms): 6 s on one shared H100.", "rev-vdW-DF2 force constants of an adsorbate by finite differences in our DFT code, 3 runs (104 atoms): 447 to 1,044 s each on 16 vCPUs (AMD EPYC, Intel Xeon)."]}